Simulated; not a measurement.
{"formula": "Zr10Al6O", "space_group": "P-31m", "property": "electron–phonon coupling and superconductivity", "method": {"name": "An attempt at harmonic phonons and their coupling to the electrons by linear response in r²SCAN, without spin–orbit coupling", "program": "dft", "known_error": "In our tests, several metals that have been made had an imaginary phonon in PBEsol, and of the 48 that didn't, three had one in r²SCAN."}, "notes": ["The run wasn't on the structure given, but on the one to which it relaxes again in r²SCAN without moments."], "caution": "The crystal's structure or ground state is in some doubt; see the notes after the results.", "values": {"electron_phonon_coupling_lambda": null, "superconducting_temperature_K": null}, "structure": {"cell": {"a": 8.261, "c": 5.577}, "sites": [["Zr", "2c", "1/3", "2/3", 0], ["Zr", "2d", "1/3", "2/3", 0.5], ["Zr", "6k", 0.2329, 0, 0.2461], ["Al", "6k", 0.3987, 0, 0.746], ["O", "1a", 0, 0, 0]], "relaxed_in": "r²SCAN", "starting_structure": "a calculated one from the Materials Project"}, "ground_state": {"method": "r²SCAN", "program": "dft", "energy_above_hull_meV_per_atom": 42, "magnetic_order": "antiferromagnetic"}, "notes_on_the_results": {"notes": ["No value is given. The ground state has moments, which a run in PBEsol didn't keep, and this calculation is of the crystal without them.", "In r²SCAN it has an imaginary harmonic phonon, of 5.4i meV at q = (0.5, 0, 0) in the reciprocal axes of the cell that is given. The crystal may distort, or be held by its atoms' own motion, or the functional may be wrong. In that phonon, Al has 61% of the atoms' mean square displacement and Zr 37%. That displacement is 68% along c and 32% in the plane of a and b. Of the mean square motion between Al and its nearest neighbours (Zr), 9% is along the bonds and the rest across them.", "The remaining notes are on the crystal's structure and ground state.", "Another structure of this formula, one from the Materials Project in space group P-3m1, lies 12 meV per atom below the crystal.", "DFT often gives a metal weak moments that the real one lacks, so this one's may not be real."]}, "run_times": {"this_property": ["r²SCAN single point (17 atoms, 36 k-points): 7 s on 4 vCPUs (AMD EPYC).", "r²SCAN single point (17 atoms, 324 k-points): 9 s on 16 vCPUs (AMD EPYC).", "r²SCAN relaxation (17 atoms, 175 k-points, 2 steps): 8 s on 16 vCPUs (AMD EPYC).", "r²SCAN DFPT electron–phonon coupling with its ground state, Boltzmann resistivity and Eliashberg equations, stopped early after an imaginary phonon (17 atoms, 6×6×6 k-mesh, 2×2×2 q-mesh): 5.1 min on 60 vCPUs (Intel Xeon).", "Together these used 5.2 vCPU-hours."]}}